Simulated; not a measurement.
{"formula": "YCuZn4", "space_group": "Pmma", "property": "plasma frequency and Fermi velocity", "method": {"name": "r²SCAN", "program": "The DFT code and BoltzTraP2 26.3.1", "known_error": "In our tests on 28 metals, its plasma frequencies missed the measured ones by 13% in the median and were mostly too high, most of all in the magnets Fe and FeSn, at 1.7 and 2.6 times the measured."}, "notes": ["BoltzTraP2 interpolated the bands from 3140 irreducible k-points. The sums over the Fermi surface are at 300 K, without spin–orbit coupling. The plasma frequency is Drude's, unscreened. All electrons are taken to have one mean free path λ, which isn't calculated. Correlations that make electrons heavier are left out."], "values": {"plasma_frequency_eV": 4.53, "rms_fermi_velocity_1e5_m_per_s": 5.54, "resistivity_times_mean_free_path_1e-16_ohm_m2": 14.6, "lowest_plasma_frequency_eV": 3.39, "highest_plasma_frequency_eV": 5.43, "resistivity_times_mean_free_path_along_best_axis_1e-16_ohm_m2": 11.2, "resistivity_times_mean_free_path_along_worst_axis_1e-16_ohm_m2": 22.6}, "structure": {"cell": {"a": 7.202, "b": 4.01, "c": 6.836}, "sites": [["Y", "2e", 0.25, 0, 0.3768], ["Cu", "2e", 0.25, 0, 0.784], ["Zn", "2a", 0, 0, 0], ["Zn", "2f", 0.25, 0.5, 0.0463], ["Zn", "4j", 0.0607, 0.5, 0.6913]], "relaxed_in": "r²SCAN", "starting_structure": "a calculated one from the Alexandria database"}, "ground_state": {"method": "r²SCAN", "program": "dft", "energy_above_hull_meV_per_atom": 65, "magnetic_order": "none"}, "notes_on_the_results": {"notes": ["The plasma frequency is 5.43 eV along b, 4.53 along a and 3.39 along c, with a root mean square of 4.53. On their own k-mesh, these sums have 0.42 states per eV and atom at the Fermi level.", "The resistivity times λ is 11.2 × 10⁻¹⁶ Ω m² along b, 14.1 along a and 22.6 along c, with a harmonic mean of 14.6."]}, "run_times": {"this_property": ["r²SCAN single point with band energies, 10 runs (12 atoms, 224 k-points): from 7 s (bands at 75 k-points) to 51 s (bands at 1,570 k-points) on 16 vCPUs, summing to 3.8 min.", "BoltzTraP2, band interpolation and Boltzmann transport, 5 runs (12 atoms): from 5 s (6 bands, 75 irreducible k-points) to 70 s (7 bands, 3,140 irreducible k-points) on 4 vCPUs (AMD EPYC), summing to 1.7 min.", "Together these used 67 vCPU-minutes."]}}